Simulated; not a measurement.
{"formula": "V12AlSn3", "space_group": "Pmmm", "property": "magnetic ground state among collinear orders", "method": {"name": "r²SCAN", "program": "dft", "known_error": "On metals of V to Ni other than oxides and halides in our tests, it told rightly whether a magnet has a net moment or is an antiferromagnet in 82 of 96, made strong magnets' net moments 14% too large on average, and gave moments to 13 of 22 that have no magnetic order. Its competing phases and elements may have used any of our builds. Put on one zero, their energies agreed within 0.13 meV per atom in nine of ten, but about one magnetic run in fifty ended in another state."}, "notes": ["The moments are spins alone, and a site's is that within a sphere whose radius is about 0.4 of its atom's shortest bond.", "A label such as V1 counts that element's sites, in the structure's order.", "The values with spin–orbit coupling rest on a further run, with no atom moved and the spins started along c. All the others leave it out.", "Plain r²SCAN's moments in the antiferromagnetic metals that we tested were about right where the measured ones are large, but 1 to 2 μB too high where those are about 2 μB or less. Plain r²SCAN also gives moments, small or large, to many metals that have no magnetic order."], "caution": "Some of these results are doubtful; see the notes after them.", "values": {"magnetic_order": "antiferromagnetic", "kind_of_order_is_decided_in_this_method": true, "net_moment_μB_per_formula_unit": 0.0, "site_moments_μB": {"V1": [1.23, -1.23], "V2": [1.4, -1.4], "V3": [1.35, -1.35], "V4": [1.45, -1.45], "V5": [1.36, -1.36, 1.33, -1.33]}, "with_spin_orbit": {"sizes_of_spin_moments_μB": {"V": {"from": 1.23, "to": 1.45}}}, "without_it_on_the_same_k_points": {"sizes_of_spin_moments_μB": {"V": {"from": 1.23, "to": 1.45}}}, "list_of_orders": [{"order": "the ground state's order (spins opposed in all of the V3–V3 pairs at 2.36 Å, all of the V5–V5 pairs at 2.41 Å, all of the V1–V1 pairs at 2.41 Å, all of the V3–V4 pairs at 2.56 Å and none of the V5–V5 pairs at 4.82 Å)", "energy_meV_per_magnetic_atom": -38}, {"order": "spins opposed in none of the V3–V3 pairs at 2.36 Å, all of the V5–V5 pairs at 2.41 Å, all of the V1–V1 pairs at 2.41 Å, all of the V3–V4 pairs at 2.56 Å and none of the V5–V5 pairs at 4.82 Å (0.9 to 1.3 μB on V)", "energy_meV_per_magnetic_atom": -33}, {"order": "spins opposed in none of the V3–V3 pairs at 2.36 Å, all of the V5–V5 pairs at 2.41 Å, all of the V1–V1 pairs at 2.41 Å, all of the V3–V4 pairs at 2.56 Å and all of the V5–V5 pairs at 4.82 Å (0.9 to 1.3 μB on V)", "energy_meV_per_magnetic_atom": -31}, {"order": "parallel spins (0.2 to 0.5 μB on only 5/6 of the V)", "energy_meV_per_magnetic_atom": 0}]}, "structure": {"cell": {"a": 4.977, "b": 4.968, "c": 9.978}, "sites": [["V", "2i", 0.2599, 0, 0], ["V", "2j", 0.2477, 0, 0.5], ["V", "2r", 0, 0.5, 0.1202], ["V", "2r", 0, 0.5, 0.375], ["V", "4v", 0.5, 0.2531, 0.2424], ["Al", "1f", 0.5, 0.5, 0], ["Sn", "1h", 0.5, 0.5, 0.5], ["Sn", "2q", 0, 0, 0.2489]], "relaxed_in": "r²SCAN", "starting_structure": "a calculated one from the Materials Project"}, "ground_state": {"method": "r²SCAN", "program": "dft", "energy_above_hull_meV_per_atom": 33}, "notes_on_the_results": {"notes": ["By their coarse meshes of k-points, the list's energies can be several meV off.", "Spins are opposed in all of the V1–V1 pairs at 2.39 Å and in all of the V3–V3 pairs at 2.40 Å.", "This is the lowest state found from 59 collinear starts. The list's distances and energies, per V, are from rougher runs with fewer k-points, on one structure close to the final one. With the two compared states relaxed and with the full k-points, this state lies 38 meV per V below parallel spins. The list leaves out further states, from −29 up.", "In its magnetic order, a distortion strains the crystal by up to 0.2% and shifts atoms by up to 0.07 Å, which is averaged out in the structure that is given."]}}